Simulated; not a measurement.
{"formula": "C13H16N4O3", "space_group": "P-1", "property": "Bader charges", "method": {"name": "r²SCAN+rVV10, with Bader's analysis of the density", "program": "our DFT code", "known_error": "In our tests on over 100 crystals, our DFT code's and VASP's mean charges of an element differed by 0.01 e in the median, and by about 0.3 e at most, in perchlorates, where our DFT code's match a calculation with all the electrons."}, "notes": ["Sites are numbered by element in the order of the structure's list, and are given only where an element's atoms differ by 0.05 e or more.", "A Bader charge is not an oxidation state: in a salt it's usually smaller, and in an alloy it also counts how the atoms share the space.", "Our own script averages the atoms' charges, and gives any maximum of the density on a bond between two like atoms of a non-metal or metalloid to those atoms.", "The remaining notes are on the crystal's structure and ground state.", "In a crystal of molecules, the gap in r²SCAN+rVV10 was typically 35 to 45% narrower than by G₀W₀ in our tests."], "values": {"mean_charges_e": {"C": 0.45, "H": 0.13, "O": -1.2, "N": -1.07}, "charges_of_unlike_sites_e": {"C1": 1.11, "C2": 1.06, "C3": 0.16, "C4": 0.88, "C5": -0.02, "C6": 0.02, "C7": 0.47, "C8": 0.14, "C9": 0.42, "C10": -0.01, "C11": 1.63, "C12": -0.01, "C13": 0.01, "H1": 0.05, "H2": 0.52, "H3": 0.52, "H4": 0.47, "H5": 0.01, "H6": 0.01, "H7": 0.06, "H8": 0.05, "H9": 0.03, "H10": 0.02, "H11": 0.09, "H12": 0.02, "H13": 0.04, "H14": 0.04, "H15": 0.05, "H16": 0.03, "O1": -1.2, "O2": -1.25, "O3": -1.15, "N1": -0.76, "N2": -1.31, "N3": -0.87, "N4": -1.34}, "mean_basin_volumes_Å3": {"C": 8.2, "H": 6.0, "O": 14.8, "N": 16.7}}, "structure": {"cell": {"a": 6.799, "b": 7.377, "c": 14.174, "alpha": 85.17, "beta": 84.68, "gamma": 64.65}, "sites": [["C", "2i", 0.0102, 0.2467, 0.3172], ["C", "2i", 0.0704, 0.1647, 0.1604], ["C", "2i", 0.1334, 0.3553, 0.3014], ["C", "2i", 0.1628, 0.4449, 0.3784], ["C", "2i", 0.1669, 0.6052, 0.177], ["C", "2i", 0.1955, 0.2715, 0.1365], ["C", "2i", 0.2433, 0.2479, 0.0394], ["C", "2i", 0.2488, 0.3814, 0.2067], ["C", "2i", 0.3395, 0.153, 0.6179], ["C", "2i", 0.3678, 0.3265, 0.9695], ["C", "2i", 0.4069, 0.9198, 0.751], ["C", "2i", 0.468, 0.795, 0.3883], ["C", "2i", 0.4991, 0.2979, 0.218], ["H", "2i", -0.0087, 0.6717, 0.1707], ["H", "2i", 0.1156, 0.6873, 0.5456], ["H", "2i", 0.1471, 0.0831, 0.9504], ["H", "2i", 0.1994, 0.8374, 0.6039], ["H", "2i", 0.2013, 0.6862, 0.2296], ["H", "2i", 0.2456, 0.6269, 0.1091], ["H", "2i", 0.2042, 0.2532, 0.6628], ["H", "2i", 0.2832, 0.1551, 0.5482], ["H", "2i", 0.2706, 0.4857, 0.9509], ["H", "2i", 0.3297, 0.9024, 0.4296], ["H", "2i", 0.4128, 0.244, 0.9048], ["H", "2i", 0.4159, 0.7941, 0.3178], ["H", "2i", 0.4191, 0.6861, 0.85], ["H", "2i", 0.4746, 0.6143, 0.7303], ["H", "2i", 0.4872, 0.3538, 0.5771], ["H", "2i", 0.5167, 0.3125, 0.9989], ["O", "2i", 0.0183, 0.8563, 0.7513], ["O", "2i", 0.3522, 0.0559, 0.8041], ["O", "2i", 0.4002, 0.9478, 0.6561], ["N", "2i", 0.0364, 0.081, 0.0886], ["N", "2i", 0.0915, 0.7775, 0.6005], ["N", "2i", 0.1464, 0.134, 0.015], ["N", "2i", 0.1941, 0.5214, 0.4402]], "relaxed_in": "r²SCAN+rVV10", "starting_structure": "a measured one from the Crystallography Open Database"}, "ground_state": {"method": "r²SCAN+rVV10", "program": "our DFT code", "energy_above_hull_meV_per_atom": 218, "magnetic_order": "none"}, "notes_on_the_results": {"notes": ["The basins leave out 2% of the cell, where the density is under 0.001 electrons per bohr³.", "The remaining notes are on the crystal's structure and ground state.", "Its volume ends 6% smaller than in the measured structure from which it began. The calculation leaves out thermal and zero-point expansion."]}, "run_times": {"this_property": ["Our DFT code, r²SCAN+rVV10 single point with Bader charges (72 atoms, 60 k-points): 66 s on 16 vCPUs (Intel Xeon)."]}}